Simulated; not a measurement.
{"formula": "C12H16Br2N2Na2O7S2", "space_group": "C2", "property": "lattice thermal conductivity", "of": {"temperature_K": 300}, "method": {"name": "the phonons' Boltzmann equation by relaxation times, with three-phonon and isotope scattering, and wave-like tunnelling between branches, on forces from r²SCAN+rVV10", "program": "The DFT code and phono3py 4.13, with our own scripts for the force constants", "known_error": "In our tests near 300 K, some in PBEsol, crystals that were too anharmonic for this method or had imaginary modes came out at 0.3 to 4 times the measured value."}, "notes": ["Hydrogen's zero-point motion is large, and its effect on the force constants is left out. An element's sites are numbered in the order in which the structure lists them.", "Wavevectors q are in the reciprocal axes of the conventional cell.", "The remaining notes are on the crystal's structure and ground state.", "The gap in r²SCAN+rVV10 is typically 20 to 30% too narrow, by our tests."], "caution": "Some of these results are doubtful; see the notes after them.", "values": {"conductivity_W_per_m_K": null}, "structure": {"cell": {"a": 10.14, "b": 6.647, "c": 14.573, "beta": 106.31}, "sites": [["Na", "4c", 0.1326, 0.0007, 0.9574], ["C", "4c", 0.0638, 0.1669, 0.3117], ["C", "4c", 0.0651, 0.073, 0.3969], ["C", "4c", 0.1849, 0.1796, 0.2848], ["C", "4c", 0.1932, 0.5042, 0.5734], ["C", "4c", 0.1926, 0.6, 0.6583], ["C", "4c", 0.1867, -0.0088, 0.4545], ["O", "2a", 0, 0.7383, 0], ["O", "4c", 0.0951, 0.1418, 0.1002], ["O", "4c", 0.1907, 0.334, 0.9203], ["O", "4c", 0.1851, 0.8179, 0.8322], ["N", "4c", 0.0789, 0.4768, 0.1583], ["H", "4c", 0.0337, 0.6457, 0.054], ["H", "4c", 0.0311, 0.227, 0.7344], ["H", "4c", -0.0299, 0.0618, 0.4167], ["H", "4c", 0.0998, 0.4382, 0.5284], ["H", "4c", 0.0994, 0.6127, 0.6806], ["H", "4c", 0.103, 0.4017, 0.8897], ["H", "4c", 0.1889, 0.9157, 0.5208], ["H", "4c", 0.2431, 0.3435, 0.8743], ["S", "4c", 0.1746, 0.2839, 0.1709], ["Br", "4c", 0.1598, 0.6704, 0.2537]], "relaxed_in": "r²SCAN+rVV10", "starting_structure": "a measured one from the Crystallography Open Database"}, "ground_state": {"method": "r²SCAN+rVV10", "program": "dft", "energy_above_hull_meV_per_atom": 292, "magnetic_order": "none"}, "notes_on_the_results": {"notes": ["The conductivity isn't settled, since the fitted force constants give imaginary phonons, among them one of 16i cm⁻¹ at q = (1, 0, 1/2) (in the Brillouin zone of C2), with 79% of its kinetic energy on C (36% on C4 and 20% on C5) and 18% on H, so the crystal may be unstable at 0 K in this method, though the error from the fit or the k-points can be as large in a soft mode.", "With the imaginary modes simply left out, phono3py gives 1.4 W/(m K) at 300 K, as a mean over directions, with principal values from 0.62 to 2.2. That is by relaxation times and tunnelling, and without four-phonon scattering. It may be far off, and counts as no value. In our test in DFT, five real crystals with modes of up to 110i cm⁻¹ came out at 0.3 to 1.9 times their measured conductivities.", "Its harmonic spectrum, by frozen waves, leaves it unsettled whether any mode is imaginary. The lowest came out at 23i cm⁻¹ at the zone-boundary point q = (1, 0, 0).", "The remaining notes are on the crystal's structure and ground state.", "Its volume ends 8% smaller than in the measured structure from which it began. The calculation leaves out thermal and zero-point expansion."]}, "run_times": {"this_property": ["Drawing of randomly displaced supercells: 12 s on 4 vCPUs (Intel Xeon).", "r²SCAN+rVV10 single point, 146 runs: from 6 s (129 atoms, 2 k-points) to 47 s (129 atoms, 2×2×2 k-mesh) on 16 vCPUs, summing to 31 min.", "r²SCAN DFPT permittivity and Born charges with their ground state (43 atoms, 24 k-points, further k-points of its own for the field's response): 26 s on 16 vCPUs (AMD EPYC).", "phono3py, harmonic phonons, after a fit of force constants to given forces (43 atoms, 90 q-points): 63 min on 16 vCPUs (AMD EPYC).", "phono3py, phonon Boltzmann transport by relaxation times with three-phonon scattering, after a fit of force constants to given forces (43 atoms, 90 q-points): 92 min on 16 vCPUs (Intel Xeon).", "Together these used 50 vCPU-hours."]}}